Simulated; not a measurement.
{"formula": "(C6H18N2)Cl2", "space_group": "P-1", "property": "Bader charges", "method": {"name": "r²SCAN+rVV10, with Bader's analysis of the density", "program": "our DFT code", "known_error": "In our tests on over 100 crystals, our DFT code's and VASP's mean charges of an element differed by 0.01 e in the median, and by about 0.3 e at most, in perchlorates, where our DFT code's match a calculation with all the electrons."}, "notes": ["Sites are numbered by element in the order of the structure's list, and are given only where an element's atoms differ by 0.05 e or more.", "A Bader charge is not an oxidation state: in a salt it's usually smaller, and in an alloy it also counts how the atoms share the space.", "Our own script averages the atoms' charges, and gives any maximum of the density on a bond between two like atoms of a non-metal or metalloid to those atoms.", "The remaining notes are on the crystal's structure and ground state.", "In a crystal of molecules, the gap in r²SCAN+rVV10 was typically 35 to 45% narrower than by G₀W₀ in our tests."], "caution": "The crystal's structure or ground state is in some doubt; see the notes after the results.", "structure": {"cell": {"a": 5.372, "b": 6.463, "c": 7.212, "alpha": 80.19, "beta": 86.96, "gamma": 73.03}, "sites": [["C", "2i", -0.084, 0.2032, 0.1399], ["C", "2i", 0.02, 0.1134, 0.4811], ["C", "2i", 0.2306, 0.3483, 0.2665], ["H", "2i", 0.1689, 0.9324, 0.8453], ["H", "2i", 0.0103, 0.2215, 0.0033], ["H", "2i", 0.164, 0.1277, 0.5759], ["H", "2i", 0.0733, 0.495, 0.2832], ["H", "2i", 0.2324, 0.6451, 0.8427], ["H", "2i", 0.1619, 0.759, 0.5033], ["H", "2i", 0.2709, 0.021, 0.2612], ["H", "2i", 0.3759, 0.3157, 0.3755], ["H", "2i", 0.3167, 0.3658, 0.1268], ["N", "2i", 0.1185, 0.1604, 0.2859], ["Cl", "2i", 0.4528, 0.2498, 0.774]], "relaxed_in": "r²SCAN+rVV10", "starting_structure": "a measured one from the Crystallography Open Database"}, "values": {"mean_charges_e": {"C": 0.24, "H": 0.13, "N": -1.09, "Cl": -0.77}, "charges_of_unlike_sites_e": {"H1": 0.08, "H2": 0.08, "H3": 0.1, "H4": 0.07, "H5": 0.09, "H6": 0.08, "H7": 0.49, "H8": 0.08, "H9": 0.09}, "mean_basin_volumes_Å3": {"C": 8.7, "H": 5.4, "N": 8.8, "Cl": 34.5}}, "ground_state": {"method": "r²SCAN+rVV10", "program": "our DFT code", "energy_above_hull_meV_per_atom": 118, "magnetic_order": "none"}, "notes_on_the_results": {"notes": ["The remaining notes are on the crystal's structure and ground state.", "The crystal's relaxation moved far from the starting structure.", "Its volume ends 10% smaller and its cell's c ends 11% shorter than in the measured structure from which it began. The calculation leaves out thermal and zero-point expansion.", "Another structure of this formula, in space group P2_1/c, made of separate Cl and C₆H₁₈N₂ groups whose atoms are bonded differently, lies 58 meV per atom below the crystal."]}, "run_times": {"this_property": ["Our DFT code, r²SCAN+rVV10 single point with Bader charges (28 atoms, 168 k-points): 14 s on 16 vCPUs (AMD EPYC)."]}}